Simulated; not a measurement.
{"formula": "Ag2HfF6", "space_group": "C2/c", "property": "relaxed structure and formation energy", "method": {"name": "r²SCAN", "program": "dft", "known_error": "On oxides and halides in our tests, it missed measured formation enthalpies by 0.07 eV per atom and volumes by 1% on average. Its competing phases and elements may have used any of our builds. Put on one zero, their energies agreed within 0.13 meV per atom in nine of ten, but about one magnetic run in fifty ended in another state."}, "notes": ["A learned potential took the relaxation's first steps, and DFT finished it. No distortion of lower symmetry was looked for, except any that an order of spins or orbitals brings, so the crystal may be unstable against one.", "The values with spin–orbit coupling rest on a further run, with no atom moved. All the others leave it out.", "The hull is built from a list of measured and predicted phases of these elements, in the same method. Most of those were relaxed by a learned potential and then loosely by DFT, which in a few left the potential's cell as it was.", "In our tests the cohesive energies of 22 transition metals missed by 0.4 eV per atom on average, and a compound carries its elements' errors in proportion.", "A label such as F1 counts that element's sites, in the structure's order.", "The formation energy is relative to fcc Ag, hcp Hf and F₂ molecules.", "r²SCAN puts Cu's and Ag's filled d levels too high, so such a compound's gap is typically 1 to 2 eV too narrow, and can close."], "structure": {"cell": {"a": 6.391, "b": 10.984, "c": 6.691, "beta": 94.26}, "sites": [["Ag", "8f", 0.0076, 0.1602, 0.01], ["Hf", "4e", 0, 0.5505, 0.25], ["F", "8f", 0.0389, 0.3976, 0.0542], ["F", "8f", 0.1942, 0.2981, 0.7278], ["F", "8f", 0.2002, 0.0099, 0.6814]], "relaxed_in": "r²SCAN", "before_relaxation": {"source": "a guess, made by putting other elements into another crystal's structure, and relaxing or resizing it with learned potentials", "space_group": "C2/c", "cell": {"a": 6.338, "b": 11.031, "c": 6.705, "beta": 94.1}, "sites": [["Ag", "8f", 0.0125, 0.1611, 0.0044], ["Hf", "4e", 0, 0.5493, 0.25], ["F", "8f", 0.0421, 0.3979, 0.0535], ["F", "8f", 0.1969, 0.3006, 0.7243], ["F", "8f", 0.1991, 0.0119, 0.6808]]}}, "values": {"formation_energy_eV_per_atom": -2.814, "energy_above_hull_meV_per_atom": 0, "cohesive_energy_eV_per_atom": 4.74, "band_gap_eV": 2.63, "gap_is_direct": false, "least_direct_gap_eV": 2.68, "density_g_per_cm3": 7.21, "volume_Å3_per_atom": 13.01, "magnetic_order": "none", "formation_energy_with_spin_orbit_eV_per_atom": -2.809, "band_gap_with_spin_orbit_eV": 2.55, "least_direct_gap_with_spin_orbit_eV": 2.59, "dimensions_of_bonding": 3, "is_polar": false, "nearest_neighbours_Å": {"Hf–F": 2.05, "Ag–F": 2.42}, "neighbours": {"Ag": "7 F at 2.42 to 2.76 Å [2 more F at 3.03 to 3.08 Å]", "Hf": "8 F at 2.05 to 2.16 Å [HfF₈ square antiprism]", "F1": "2 Hf at 2.11 and 2.16 Å (111° apart) and 1 Ag at 2.63 Å", "F2": "1 Hf at 2.09 Å and 4 Ag at 2.49 to 2.76 Å", "F3": "1 Hf at 2.05 Å and 2 Ag at 2.42 and 2.47 Å"}, "shortest_distances_of_other_pairs_Å": {"Ag–Ag": 3.22, "Hf–Hf": 3.52, "Ag–Hf": 3.62}, "lowest_mixture_of_other_formulas": [{"formula": "Ag7Hf6F31", "space_group": "R-3", "share_of_atoms": 0.815, "formation_energy_eV_per_atom": -3.18, "structure_is_by_analogy": true}, {"formula": "AgF", "space_group": "P6_3/mmc", "share_of_atoms": 0.185, "formation_energy_eV_per_atom": -1.159, "structure_is_from": "our own calculations"}], "energy_above_that_mixture_meV_per_atom": -8}, "notes_on_the_results": {"notes": ["Through its 7 F, Ag shares a face with 1 Hf, edges with 5 Ag and 1 Hf, and corners with 4 Ag and 3 Hf. Through its 8 F, Hf shares faces with 2 Ag, edges with 2 Ag and 2 Hf, and corners with 6 Ag.", "The AgF in the mixture lies 20 meV per atom below a measured form, which is in space group Fm-3m (COD 9008598).", "Learned potentials relaxed some other structures of this formula and put them higher, and DFT didn't calculate them, so one may still be lower. The nearest is in space group P4_2/mnm, and is estimated to lie about 45 meV per atom higher.", "The relaxed crystal is itself among the listed phases, one built by analogy with a form of K₂HfF₆.", "No moments survive from a start with parallel spins.", "The band gap is indirect, from the zone-boundary point k = (0, 1, 0) to Γ. The least direct gap lies at Γ. Here k is in the reciprocal axes of the conventional cell."]}, "run_times": {"relaxation_and_ground_state": ["The learned potential PET-MAD, first guess at the structure, which DFT may not use (18 atoms): 14 s on 4 vCPUs (AMD EPYC).", "r²SCAN single point, 2 runs (18 atoms): 7 s (3×3×3 k-mesh) and 20 s (45 k-points, spin-polarised) on 4 vCPUs (AMD EPYC).", "r²SCAN single point (18 atoms, 180 k-points): 13 s on 16 vCPUs (AMD EPYC).", "r²SCAN relaxation (18 atoms, 45 k-points, 6 steps): 10 s on 16 vCPUs (AMD EPYC).", "r²SCAN single point with band energies, 2 runs (18 atoms, 45 k-points): 7 s (bands at 40 k-points) and 13 s (bands at 100 k-points) on 16 vCPUs (AMD EPYC).", "r²SCAN+SOC single point with band energies (18 atoms, 3×3×3 k-mesh, bands at 12 k-points): 12 s on 16 vCPUs (AMD EPYC).", "Together these used 17 vCPU-minutes."]}}